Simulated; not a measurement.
{"formula": "Ba3Sr3As4P2", "space_group": "P-62m", "property": "Pockels effect", "method": {"name": "r²SCAN perturbation theory for χ⁽²⁾, the Raman tensors and the Born charges, and r²SCAN+rVV10 finite displacements for the vibrations at Γ, in a clamped cell at 0 K and at low optical frequency", "program": "The DFT code, with our own scripts for combining those by Veithen, Gonze and Ghosez's formula", "known_error": "In our tests on three crystals whose gaps in r²SCAN are under 1.5 eV, CdSe's r was 0.9 times the measured one, GaAs's 1.4 times, and CuCl's had the wrong sign."}, "notes": ["r is in Voigt's notation, with x along a and z along c. Symmetry gives the entries that aren't listed, and all change sign in the inverted crystal.", "Each largest value is over all polarisations of the light and directions of the field. The field's sense, which isn't given, is the one that makes r positive, and its parts' signs follow that.", "A field E changes the refractive index n by −n³rE/2."], "caution": "The crystal's structure or ground state is in some doubt; see the notes after the results.", "structure": {"cell": {"a": 8.37, "c": 6.387}, "sites": [["Ba", "3f", 0.3568, 0, 0], ["Sr", "3g", 0.6979, 0, 0.5], ["As", "4h", "1/3", "2/3", 0.3048], ["P", "2e", 0, 0, 0.1809]], "relaxed_in": "r²SCAN+rVV10", "starting_structure": "a calculated one from the Open Quantum Materials Database"}, "values": {"largest_r_pm_per_V": 2.18, "largest_n3r_pm_per_V": 33.8, "largest_n3r_over_the_permittivity_along_the_field_pm_per_V": 3.36, "of_the_largest_r": {"light_polarised": "along a", "field": "along a", "electrons_part_pm_per_V": 1.32, "ions_part_pm_per_V": 0.86, "clamped_permittivity_along_the_field": 10.1, "vibrations_that_give_most": [{"frequency_cm-1": 151, "part_pm_per_V": 0.47, "kinetic_energy": "50% on As and 49% on Sr"}, {"frequency_cm-1": 199, "part_pm_per_V": 0.28, "kinetic_energy": "88% on P and 10% on Ba"}]}, "r_pm_per_V": {"r11": 2.18}, "electrons_parts_pm_per_V": {"r11": 1.32}, "ions_parts_pm_per_V": {"r11": 0.86}, "refractive_indices_for_light_polarised": {"across c": 2.496, "along c": 2.983}}, "ground_state": {"method": "r²SCAN+rVV10", "program": "dft", "energy_above_hull_meV_per_atom": 19, "magnetic_order": "none"}, "notes_on_the_results": {"notes": ["The electrons' response keeps r²SCAN's own gap, which is about 0.6 eV on its k-mesh, though a mesh can miss the band edges. The cell is clamped, as above its acoustic resonances, so the part that a piezoelectric strain adds is left out.", "The product n³r is largest for about the same light and field as r.", "The ratio of n³r to the clamped permittivity along the field is largest for about the same light and field as r.", "The remaining notes are on the crystal's structure and ground state.", "At its size, the gap in r²SCAN+rVV10 is typically 20 to 40% too narrow, by our tests, and can be under half the real one."]}, "run_times": {"this_property": ["r²SCAN DFPT Raman tensors and χ⁽²⁾ with their ground state (12 atoms, 36 k-points, 441-point k-mesh for the density and further k-points of its own for the field's response): 15 min on 16 vCPUs (Intel Xeon).", "r²SCAN+rVV10 finite-difference Γ-point phonons with their ground state (12 atoms, 80 k-points): 61 s on 16 vCPUs (AMD EPYC).", "r²SCAN DFPT permittivity and Born charges with their ground state (12 atoms, 80 k-points, 252-point k-mesh for the density and further k-points of its own for the field's response): 62 s on 16 vCPUs (AMD EPYC).", "Together these used 4.6 vCPU-hours."]}}